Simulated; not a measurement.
{"subject": "A step of wet etching: the Sn–O bond of Sn(CH₃)(OH)₂–OSn(OH)₂CH₃, attacked in water by acetic acid, with 3 further water molecules", "context": "The cluster is a free molecule that stands for one site of a tin-oxo resist, with no lattice to hold it. A metal starts with at most four neighbours here, fewer than it has in many solids, and so may react far more easily than its film. Its levels include its uptake of water, which is taken to be fast, so they aren't like for like with a nonmetal's. It can take up only the case's own few waters, which it shares with any second metal, so it may still have too few. The etchant is met in etchants and developers with acetic acid. Clusters and etchants are crossed systematically, so this needn't be a workable etch, and one step's rate isn't a film's etch rate.", "cluster_smiles": "[CH3][Sn]([OH])([OH])[O:2][Sn:1]([CH3])([OH])[OH]", "etchant_smiles": "[OH:3]C(C)=O", "numbered_atoms": "1 is the centre, 2 leaves it, and 3 or an atom like it attacks. Protons on N, O, S and halogens are free to move, so the names are of the starting forms.", "total_charge": 0, "method": {"search": "A learned potential (OrbMol-v2), with a correction for the solvent that we fitted to DFT, searched at random for the complexes, intermediates and saddles, with protons passing directly or by way of the other molecules. It kept only paths on which the named etchant breaks the named bond, though a water may bind the centre too, and which leave the cluster's other bonds whole. So an attack by another of the molecules, on another bond or on a capping group may be faster. It also left out structures with a further bridge to a metal, which can be much lower. Most of that search ran on a quicker network that we taught to copy the potential, which then refined the lowest. A second search tried more of the waters on each metal, and other ways of sharing them and their protons, at the minima and saddles of the likelier paths, and a third did so again at those that then seemed to decide the barrier. DFT converged those that seemed clearly lower, and ωB97M-V chose among them. B3LYP-D4 binds each of a metal's ligands about 10 kJ/mol more weakly than ωB97M-V. That, and its liking for H₃O⁺, were then allowed for in choosing those forms, the paths and the side wells. All structures are closed shells, so no path by way of radicals, or of the solid's own electrons and holes, was searched.", "structures_and_vibrations": "B3LYP-D4 in PySCF, in a C-PCM continuum of water with SMD's radii (but at least 2 Å for metals), then converged the lowest candidates, followed each saddle downhill to both its ends by relaxations in short steps, and gave the vibrations, by differences of its forces. Its basis is def2-SVP on H to F, and def2-TZVP on heavier atoms without the main groups' f functions, with diffuse functions on N, chalcogens and halogens. Every structure, vibration and energy here is from DFT or beyond. ", "energies": "Final energies are single points by PySCF, in the def2-TZVPD basis with density fitting, in SMD's continuum of water at 25 °C, with SMD18's radii for Br and I and at least 2 Å for each metal. Elements past Kr have def2's scalar-relativistic core potentials, and there is no other relativity, no spin–orbit coupling and no counterpoise correction. The second continuum is C-PCM, with 1.2 times the van der Waals radii (1.32 Å for H, and at least 2.4 Å for metals) and no surface tensions. The values in a vacuum are on the same structures. There most ions with two or more negative charges don't bind their last electrons, which only the basis holds in. CCSD(T) is a composite estimate of its basis limit in a vacuum, with ωB97M-V's solvation energy added: Hartree–Fock in quadruple zeta, MP2's correlation extrapolated from triple and quadruple zeta (both by PySCF), and Psi4's DLPNO-CCSD(T) less its local MP2 in triple zeta, with its normal cut-offs, but for a tight one on pairs and looser ones on triples. The bases are jun-cc-pV(n+d)Z for H, B to F and Al to Cl, cc-pwCVnZ for the d block, and aug-cc-pwCVnZ less its highest diffuse shell for the heavier p block, with core potentials from Cu on. The d block's outer cores and the heavier p block's d shells are correlated, and other cores are frozen. On 14 small reactions of ours, the local approximation was 0.014 eV (0.6% of their mean size) from canonical CCSD(T) on average, and at most 0.04 eV (3%), and bound every complex a little too weakly. ωB97M-V was repeated in def2-QZVPPD, as a check of the basis. Psi4 repeated ωB97M-V as a second code, with PCMSolver's IEF-PCM on the same spheres, in the median of five tilings. It began from PySCF's orbitals in a small basis, and took from PySCF SMD's surface tensions and any core potentials' integrals.", "charges_and_bond_orders": "Charges, Wiberg's bond orders (both in intrinsic atomic orbitals) and frontier levels are ωB97M-V's in SMD. Atoms are numbered by their lines in that point's own structure, and angles are in degrees.", "free_energies": "A free energy adds to each method's energy the zero-point and thermal terms of a rigid rotor and harmonic oscillator, with Grimme's free-rotor entropy for soft modes, at 1 mol/L. Each state is the lowest arrangement that was found for it, with no symmetry number or entropy of conformers, so values are for one bond. Changes of conformer and of hydrogen bonds, the moves of protons away from an intermediate's centre or within the reactants' and products' complexes, and a metal's uptake of water are all taken to be fast.", "barriers_and_rates": "The barrier is the largest rise in free energy along the path, from the separate reactants, their complex, or any intermediate that is reached before that rise's top. B3LYP-D4, with estimated thermal terms, judges which minima off the path are so reached. But where such a minimum seemed deep enough to raise the barrier, and its way in lay within about 30 kJ/mol of that top, ωB97M-V at 25 °C settles it for all methods. Every method's barrier is along the path that is lowest by ωB97M-V, which needn't be its own lowest. Rates are Eyring's, with no tunnelling or recrossing. The continuum is that of pure water at 25 °C at every temperature, which is a rough stand-in for a hot or concentrated bath, and its own entropy is counted in the energy. Bringing molecules together costs a gas's entropy here, so a barrier from the separate reactants probably grows too fast with temperature, by roughly 15 kJ/mol in 100 K, and these rates give no reliable activation energy."}, "known_errors": "These calculations missed their check against measurements, in every method. On 31 measured rates of molecules in water, ωB97M-V's barriers are 13 kJ/mol (17%) off on average, which is over a hundredfold in rate. It orders 49 of 53 clearly different pairs of molecules' rates rightly, but its differences are about as far off as the measured ones are large. Against 19 etch rates of Si, Ge and their compounds, each taken as one site's barrier, it's 27 kJ/mol (30%) off, and orders only 16 of 21 clear pairs rightly, so it doesn't predict selectivities. Its 22 activation energies are 30 kJ/mol (51%) too low on average. No molecule tested an oxidation, fluoride's attack on Si, or any bond of Si or Ge but Si–O, and nothing tested HfO₂, ZrO₂, a low-k film or any III–V compound but AlN. For metals, ωB97M-V's barriers are 15 kJ/mol (29%) too low on average for eight exchanges on dissolved Al and Ga. Against nine etch rates of metals' oxides they are 44 (54%) too low, and order only 8 of 14 clear pairs rightly. In our own tests, three new searches in place of the one, with an earlier and less thorough way of following them up, moved 102 barriers by 4 kJ/mol (6%) on average, 13 of them by over 10, and by at most 26. Converging and vibrating the structures again in a triple-zeta basis on every atom moved 21 smaller cases' barriers by 1.2 kJ/mol (1.4%) on average, and by at most 4. The forces leave out the grid's response. Adding it, on a finer grid, moved 34 structures' free energies by 0.3 kJ/mol on average (0.4% of a typical barrier), and by at most 3.", "separate_reactants": {"about": "The zero of every level is the cluster alone at 1 mol/L, and the etchant together with its waters at 1 mol/L, each in the continuum. Its metal has taken up no more water there, so the other levels include any that it then binds.", "cluster": {"centre": "Sn6", "centre's_charge": 1.85, "centre's_neighbours": [{"atoms": "Sn6–O5", "group": "O(Sn), which leaves", "length_ang": 2.002, "bond_order": 0.67, "charge": -1.05, "hydrogen_bonds_accepted": 0}, {"atoms": "Sn6–C7", "group": "CH₃", "length_ang": 2.119, "bond_order": 0.88, "charge": -0.85, "angle_from_the_leaving_atom": 118}, {"atoms": "Sn6–O8", "group": "OH", "length_ang": 2.014, "bond_order": 0.66, "charge": -0.97, "hydrogen_bonds_accepted": 0, "angle_from_the_leaving_atom": 102}, {"atoms": "Sn6–O9", "group": "OH", "length_ang": 2.014, "bond_order": 0.66, "charge": -0.97, "hydrogen_bonds_accepted": 0, "angle_from_the_leaving_atom": 102}], "highest_filled_eV": -10.614, "lowest_empty_eV": 0.125}, "etchant_with_its_waters": {"molecules": "C₂H₄O₂ + 3 H₂O", "highest_filled_eV": -10.681}}, "mechanism": "binding first: the metal takes a new group, beside its waters or in place of one, and the bond breaks afterwards", "lowest_path_found": [{"point": "the reactants' complex", "molecules": "Sn₂C₂H₁₆O₈ + C₂H₄O₂", "free_energy_at_25_C_kJ_per_mol": {"ωB97M-V": -27.3, "PBE0-D3(BJ)": -17.4, "r²SCAN-D4": -38.8, "LC-ωPBE-D3(BJ)": -25.8, "ωB97M-V in C-PCM": -39.7}, "energy_without_thermal_terms_by_ωB97M-V_kJ_per_mol": -91.3, "centre": "Sn6", "centre's_charge": 1.83, "centre's_neighbours": [{"atoms": "Sn6–O5", "group": "OH(Sn), which leaves", "length_ang": 2.095, "bond_order": 0.47, "charge": -0.87, "hydrogen_bonds_accepted": 0}, {"atoms": "Sn6–C7", "group": "CH₃", "length_ang": 2.138, "bond_order": 0.82, "charge": -0.87, "angle_from_the_leaving_atom": 164}, {"atoms": "Sn6–O8", "group": "OH₂", "length_ang": 2.3, "bond_order": 0.28, "charge": -0.74, "hydrogen_bonds_accepted": 0, "angle_from_the_leaving_atom": 80}, {"atoms": "Sn6–O9", "group": "OH", "length_ang": 2.05, "bond_order": 0.59, "charge": -0.98, "hydrogen_bonds_accepted": 0, "angle_from_the_leaving_atom": 90}, {"atoms": "Sn6–O14", "group": "OH", "length_ang": 2.096, "bond_order": 0.49, "charge": -0.88, "hydrogen_bonds_accepted": 1, "angle_from_the_leaving_atom": 88}, {"atoms": "Sn6–O15", "group": "OH₂", "length_ang": 2.304, "bond_order": 0.28, "charge": -0.75, "hydrogen_bonds_accepted": 0, "angle_from_the_leaving_atom": 80}], "imaginary_modes_counted_as_real_per_cm": ["13i"]}, {"point": "saddle 1", "what": "Between the two ends of its descents, Sn6–O13 forms and H27 moves from O10 to O5.", "unstable_mode_per_cm": "16i", "that_mode_mostly_changes": ["Sn6–O13"], "free_energy_at_25_C_kJ_per_mol": {"ωB97M-V": -9.8, "PBE0-D3(BJ)": -5.3, "r²SCAN-D4": -19.2, "LC-ωPBE-D3(BJ)": -9.0, "ωB97M-V in C-PCM": -18.0}, "energy_without_thermal_terms_by_ωB97M-V_kJ_per_mol": -79.8, "centre": "Sn6", "centre's_charge": 1.82, "centre's_neighbours": [{"atoms": "Sn6–O5", "group": "O(Sn), which leaves", "length_ang": 2.015, "bond_order": 0.61, "charge": -0.99, "hydrogen_bonds_accepted": 1}, {"atoms": "Sn6–C7", "group": "CH₃", "length_ang": 2.125, "bond_order": 0.86, "charge": -0.85, "angle_from_the_leaving_atom": 124}, {"atoms": "Sn6–O8", "group": "OH", "length_ang": 2.008, "bond_order": 0.67, "charge": -0.96, "hydrogen_bonds_accepted": 0, "angle_from_the_leaving_atom": 107}, {"atoms": "Sn6–O9", "group": "OH", "length_ang": 2.072, "bond_order": 0.53, "charge": -0.92, "hydrogen_bonds_accepted": 1, "angle_from_the_leaving_atom": 95}, {"atoms": "Sn6–O13", "group": "O(C)", "length_ang": 3.457, "bond_order": 0, "charge": -0.62, "hydrogen_bonds_accepted": 1, "angle_from_the_leaving_atom": 70}, {"atoms": "Sn6–O14", "group": "OH₂", "length_ang": 2.455, "bond_order": 0.21, "charge": -0.77, "hydrogen_bonds_accepted": 0, "angle_from_the_leaving_atom": 81}], "other_changing_bonds": [{"atoms": "O5–H27", "length_ang": 1.494, "bond_order": 0.2}, {"atoms": "O10–H27", "length_ang": 1.04, "bond_order": 0.63}]}, {"point": "intermediate 1", "what": "an intermediate with the bond whole, and a new group other than water on the metal", "molecules": "Sn₂C₄H₁₈O₉ + H₂O", "free_energy_at_25_C_kJ_per_mol": {"ωB97M-V": -41.4, "PBE0-D3(BJ)": -30.9, "r²SCAN-D4": -50.8, "LC-ωPBE-D3(BJ)": -39.1, "ωB97M-V in C-PCM": -51.2}, "energy_without_thermal_terms_by_ωB97M-V_kJ_per_mol": -110.9, "centre": "Sn6", "centre's_charge": 1.83, "centre's_neighbours": [{"atoms": "Sn6–O5", "group": "OH(Sn), which leaves", "length_ang": 2.067, "bond_order": 0.51, "charge": -0.87, "hydrogen_bonds_accepted": 0}, {"atoms": "Sn6–C7", "group": "CH₃", "length_ang": 2.134, "bond_order": 0.83, "charge": -0.86, "angle_from_the_leaving_atom": 168}, {"atoms": "Sn6–O8", "group": "OH₂", "length_ang": 2.253, "bond_order": 0.31, "charge": -0.73, "hydrogen_bonds_accepted": 0, "angle_from_the_leaving_atom": 84}, {"atoms": "Sn6–O9", "group": "OH", "length_ang": 2.059, "bond_order": 0.56, "charge": -0.93, "hydrogen_bonds_accepted": 1, "angle_from_the_leaving_atom": 86}, {"atoms": "Sn6–O10", "group": "O(C)", "length_ang": 2.167, "bond_order": 0.4, "charge": -0.67, "hydrogen_bonds_accepted": 0, "angle_from_the_leaving_atom": 88}, {"atoms": "Sn6–O15", "group": "OH₂", "length_ang": 2.309, "bond_order": 0.28, "charge": -0.74, "hydrogen_bonds_accepted": 0, "angle_from_the_leaving_atom": 80}]}, {"point": "held point 1", "what": "No lower saddle was found for this part, in which Sn6–O13 forms and Sn6–O5 breaks. In its place this is the structure relaxed with O5–Sn6 held apart, from which DFT falls to the bonded side when it's let go.", "force_left_on_that_bond_eV_per_ang": 0.03, "free_energy_at_25_C_kJ_per_mol": {"ωB97M-V": -7.3, "PBE0-D3(BJ)": -1.6, "r²SCAN-D4": -13.4, "LC-ωPBE-D3(BJ)": -4.5, "ωB97M-V in C-PCM": -11.2}, "energy_without_thermal_terms_by_ωB97M-V_kJ_per_mol": -74.9, "centre": "Sn6", "centre's_charge": 1.84, "centre's_neighbours": [{"atoms": "Sn6–O5", "group": "OH(Sn), which leaves", "length_ang": 3.649, "bond_order": 0, "charge": -0.89, "hydrogen_bonds_accepted": 1}, {"atoms": "Sn6–C7", "group": "CH₃", "length_ang": 2.117, "bond_order": 0.87, "charge": -0.85, "angle_from_the_leaving_atom": 67}, {"atoms": "Sn6–O8", "group": "OH", "length_ang": 1.987, "bond_order": 0.7, "charge": -0.91, "hydrogen_bonds_accepted": 1, "angle_from_the_leaving_atom": 76}, {"atoms": "Sn6–O9", "group": "OH", "length_ang": 2.028, "bond_order": 0.61, "charge": -0.89, "hydrogen_bonds_accepted": 1, "angle_from_the_leaving_atom": 82}, {"atoms": "Sn6–O10", "group": "O(C)", "length_ang": 2.112, "bond_order": 0.45, "charge": -0.66, "hydrogen_bonds_accepted": 0, "angle_from_the_leaving_atom": 176}, {"atoms": "Sn6–O13", "group": "O(C)", "length_ang": 2.569, "bond_order": 0.16, "charge": -0.62, "hydrogen_bonds_accepted": 0, "angle_from_the_leaving_atom": 129}]}, {"point": "the products' complex", "molecules": "SnC₃H₁₀O₅ + SnCH₈O₄ + H₂O", "free_energy_at_25_C_kJ_per_mol": {"ωB97M-V": -19.6, "PBE0-D3(BJ)": -9.4, "r²SCAN-D4": -24.9, "LC-ωPBE-D3(BJ)": -16.4, "ωB97M-V in C-PCM": -14.8}, "energy_without_thermal_terms_by_ωB97M-V_kJ_per_mol": -91.9, "centre": "Sn6", "centre's_charge": 1.82, "centre's_neighbours": [{"atoms": "Sn6–O5", "group": "OH(Sn), which leaves", "length_ang": 3.788, "bond_order": 0, "charge": -0.91, "hydrogen_bonds_accepted": 1}, {"atoms": "Sn6–C7", "group": "CH₃", "length_ang": 2.12, "bond_order": 0.86, "charge": -0.85}, {"atoms": "Sn6–O8", "group": "OH", "length_ang": 1.99, "bond_order": 0.7, "charge": -0.95, "hydrogen_bonds_accepted": 0}, {"atoms": "Sn6–O9", "group": "OH", "length_ang": 2.027, "bond_order": 0.61, "charge": -0.9, "hydrogen_bonds_accepted": 1}, {"atoms": "Sn6–O10", "group": "O(C)", "length_ang": 2.157, "bond_order": 0.39, "charge": -0.66, "hydrogen_bonds_accepted": 1}, {"atoms": "Sn6–O15", "group": "OH₂", "length_ang": 2.317, "bond_order": 0.28, "charge": -0.74, "hydrogen_bonds_accepted": 0}]}], "barrier": {"at_25_C_kJ_per_mol": {"ωB97M-V": 34.1, "PBE0-D3(BJ)": 29.4, "r²SCAN-D4": 37.5, "LC-ωPBE-D3(BJ)": 34.6, "ωB97M-V in C-PCM": 40.0}, "range_over_the_methods_kJ_per_mol": 10.6, "that_range_as_percent_of_ωB97M-V's_barrier": 31, "by_ωB97M-V_it_runs": "from intermediate 1 to held point 1", "its_parts_by_ωB97M-V_kJ_per_mol": {"energy_in_a_vacuum": 11.4, "the_continuum": 24.6, "zero_point_energy": -0.7, "thermal_enthalpy": 0.4, "minus_T_times_entropy": -1.7}, "the_same_rise_by_the_structures'_B3LYP-D4_kJ_per_mol": 39.6, "the_same_rise_in_repeats_kJ_per_mol": {"ωB97M-V/def2-QZVPPD": 34.6, "ωB97M-V by Psi4": 35.0}}, "rates": [{"celsius": 25, "barrier_by_ωB97M-V_kJ_per_mol": 34.1, "log10_of_the_rate_per_second_with_1_mol_per_L_of_etchant": {"ωB97M-V": 6.8, "PBE0-D3(BJ)": 7.6, "r²SCAN-D4": 6.2, "LC-ωPBE-D3(BJ)": 6.7, "ωB97M-V in C-PCM": 5.8}}, {"celsius": 80, "barrier_by_ωB97M-V_kJ_per_mol": 35.1, "log10_of_the_rate_per_second_with_1_mol_per_L_of_etchant": {"ωB97M-V": 7.7, "PBE0-D3(BJ)": 8.5, "r²SCAN-D4": 7.3, "LC-ωPBE-D3(BJ)": 7.7, "ωB97M-V in C-PCM": 7.0}}], "other_minima": [{"point": "intermediate 2", "what": "an intermediate with the bond whole, and a new group other than water on the metal", "molecules": "Sn₂C₄H₁₆O₈ + 2 H₂O", "free_energy_at_25_C_kJ_per_mol": {"ωB97M-V": -41.3, "PBE0-D3(BJ)": -27.3, "r²SCAN-D4": -48.1, "LC-ωPBE-D3(BJ)": -35.2, "ωB97M-V in C-PCM": -46.5}, "energy_without_thermal_terms_by_ωB97M-V_kJ_per_mol": -104.2, "centre": "Sn6", "centre's_charge": 1.82, "centre's_neighbours": [{"atoms": "Sn6–O5", "group": "OH(Sn), which leaves", "length_ang": 2.198, "bond_order": 0.36, "charge": -0.86, "hydrogen_bonds_accepted": 0}, {"atoms": "Sn6–C7", "group": "CH₃", "length_ang": 2.139, "bond_order": 0.81, "charge": -0.88, "angle_from_the_leaving_atom": 92}, {"atoms": "Sn6–O8", "group": "OH", "length_ang": 2.064, "bond_order": 0.57, "charge": -0.98, "hydrogen_bonds_accepted": 0, "angle_from_the_leaving_atom": 163}, {"atoms": "Sn6–O9", "group": "OH", "length_ang": 2.043, "bond_order": 0.57, "charge": -0.92, "hydrogen_bonds_accepted": 1, "angle_from_the_leaving_atom": 83}, {"atoms": "Sn6–O10", "group": "O(C)", "length_ang": 2.43, "bond_order": 0.21, "charge": -0.63, "hydrogen_bonds_accepted": 0, "angle_from_the_leaving_atom": 83}, {"atoms": "Sn6–O13", "group": "O(C)", "length_ang": 2.206, "bond_order": 0.34, "charge": -0.62, "hydrogen_bonds_accepted": 1, "angle_from_the_leaving_atom": 82}]}, {"point": "intermediate 3", "what": "an intermediate with the bond whole, and a new group other than water on the metal", "molecules": "Sn₂C₄H₁₆O₈ + 2 H₂O", "free_energy_at_25_C_kJ_per_mol": {"ωB97M-V": -26.0, "PBE0-D3(BJ)": -21.8, "r²SCAN-D4": -35.6, "LC-ωPBE-D3(BJ)": -23.2, "ωB97M-V in C-PCM": -33.0}, "energy_without_thermal_terms_by_ωB97M-V_kJ_per_mol": -101.6, "centre": "Sn6", "centre's_charge": 1.83, "centre's_neighbours": [{"atoms": "Sn6–O5", "group": "O(Sn), which leaves", "length_ang": 1.994, "bond_order": 0.65, "charge": -1.01, "hydrogen_bonds_accepted": 1}, {"atoms": "Sn6–C7", "group": "CH₃", "length_ang": 2.122, "bond_order": 0.85, "charge": -0.85, "angle_from_the_leaving_atom": 121}, {"atoms": "Sn6–O8", "group": "OH", "length_ang": 2.0, "bond_order": 0.68, "charge": -0.95, "hydrogen_bonds_accepted": 0, "angle_from_the_leaving_atom": 110}, {"atoms": "Sn6–O9", "group": "OH₂", "length_ang": 2.283, "bond_order": 0.3, "charge": -0.75, "hydrogen_bonds_accepted": 0, "angle_from_the_leaving_atom": 89}, {"atoms": "Sn6–O13", "group": "O(C)", "length_ang": 2.189, "bond_order": 0.38, "charge": -0.66, "hydrogen_bonds_accepted": 0, "angle_from_the_leaving_atom": 89}]}], "ways_into_side_wells": [{"from": "intermediate 1", "to": "intermediate 2", "point": "saddle 2", "what": "Between the two ends of its descents, Sn6–O10 forms.", "unstable_mode_per_cm": "58i", "that_mode_mostly_changes": ["Sn6–O10"], "free_energy_at_25_C_kJ_per_mol": {"ωB97M-V": -26.2, "PBE0-D3(BJ)": -14.1, "r²SCAN-D4": -33.1, "LC-ωPBE-D3(BJ)": -21.5, "ωB97M-V in C-PCM": -30.6}, "energy_without_thermal_terms_by_ωB97M-V_kJ_per_mol": -92.4, "centre": "Sn6", "centre's_charge": 1.83, "centre's_neighbours": [{"atoms": "Sn6–O5", "group": "OH(Sn), which leaves", "length_ang": 2.182, "bond_order": 0.37, "charge": -0.86, "hydrogen_bonds_accepted": 0}, {"atoms": "Sn6–C7", "group": "CH₃", "length_ang": 2.128, "bond_order": 0.83, "charge": -0.88, "angle_from_the_leaving_atom": 95}, {"atoms": "Sn6–O8", "group": "OH", "length_ang": 2.055, "bond_order": 0.56, "charge": -0.9, "hydrogen_bonds_accepted": 1, "angle_from_the_leaving_atom": 83}, {"atoms": "Sn6–O9", "group": "OH", "length_ang": 2.05, "bond_order": 0.6, "charge": -0.97, "hydrogen_bonds_accepted": 0, "angle_from_the_leaving_atom": 161}, {"atoms": "Sn6–O10", "group": "O(C)", "length_ang": 2.641, "bond_order": 0.14, "charge": -0.63, "hydrogen_bonds_accepted": 1, "angle_from_the_leaving_atom": 79}, {"atoms": "Sn6–O13", "group": "O(C)", "length_ang": 2.177, "bond_order": 0.38, "charge": -0.65, "hydrogen_bonds_accepted": 0, "angle_from_the_leaving_atom": 82}], "other_imaginary_modes_counted_as_real_per_cm": ["32i", "10i"]}, {"from": "intermediate 1", "to": "intermediate 3", "point": "saddle 3", "what": "Between the two ends of its descents, H27 moves from O5 to O10.", "unstable_mode_per_cm": "609i", "that_mode_mostly_changes": ["O5–H27", "O10–H27"], "free_energy_at_25_C_kJ_per_mol": {"ωB97M-V": -24.5, "PBE0-D3(BJ)": -22.3, "r²SCAN-D4": -40.2, "LC-ωPBE-D3(BJ)": -24.3, "ωB97M-V in C-PCM": -30.9}, "energy_without_thermal_terms_by_ωB97M-V_kJ_per_mol": -86.9, "centre": "Sn6", "centre's_charge": 1.83, "centre's_neighbours": [{"atoms": "Sn6–O5", "group": "O(Sn), which leaves", "length_ang": 2.042, "bond_order": 0.56, "charge": -0.94, "hydrogen_bonds_accepted": 1}, {"atoms": "Sn6–C7", "group": "CH₃", "length_ang": 2.123, "bond_order": 0.86, "charge": -0.85, "angle_from_the_leaving_atom": 119}, {"atoms": "Sn6–O8", "group": "OH", "length_ang": 2.077, "bond_order": 0.54, "charge": -0.91, "hydrogen_bonds_accepted": 1, "angle_from_the_leaving_atom": 94}, {"atoms": "Sn6–O9", "group": "OH", "length_ang": 2.011, "bond_order": 0.65, "charge": -0.91, "hydrogen_bonds_accepted": 1, "angle_from_the_leaving_atom": 107}, {"atoms": "Sn6–O13", "group": "O(C)", "length_ang": 2.357, "bond_order": 0.26, "charge": -0.62, "hydrogen_bonds_accepted": 0, "angle_from_the_leaving_atom": 82}], "other_changing_bonds": [{"atoms": "O5–H27", "length_ang": 1.253, "bond_order": 0.37}, {"atoms": "O10–H27", "length_ang": 1.166, "bond_order": 0.46}]}], "net_reaction": {"about": "That bond's reaction with the neutral reagent, between separate molecules in the continuum with no explicit water, each at 1 mol/L but for water, which is pure. Against eight measured equilibria, ωB97M-V's net reactions are 28 kJ/mol (109%) too favourable for the four in which HF replaces a borate's OH, and 6 (47%) off on average for the rest.", "smiles": "CC(=O)O + [CH3][Sn]([OH])([OH])[O][Sn]([CH3])([OH])[OH] >> CC(=O)[O][Sn]([CH3])([OH])[OH] + [CH3][Sn]([OH])([OH])[OH]", "free_energy_at_25_C_kJ_per_mol": {"ωB97M-V": -17.0, "PBE0-D3(BJ)": -15.9, "r²SCAN-D4": -15.1, "LC-ωPBE-D3(BJ)": -18.2, "CCSD(T)": -10.4, "ωB97M-V in C-PCM": -13.6}, "energy_without_thermal_terms_by_ωB97M-V_kJ_per_mol": 2.8}, "other_saddles_or_held_points": {"about": "These are the structures' own B3LYP-D4 energies, with no thermal terms, above the reactants' complex. None is on the paths above.", "list": [{"between": ["the reactants' complex", "intermediate 3"], "is_a_saddle": false, "energy_kJ_per_mol": 11.4, "changing_bonds_ang": ["Sn–O 3.65"]}, {"between": ["the products' complex", "intermediate 2"], "is_a_saddle": false, "energy_kJ_per_mol": 26.9, "changing_bonds_ang": ["O–Sn 3.65"]}]}, "starts_in_the_search": 8903, "doubts": ["Some of these results are doubtful; see the notes after them."], "series": ["Sn(OH)–OSn(OH)₂CH₃, with OH or CH₃ on the centre, in which what changes is the number of CH₃ groups on the centre", "Sn(CH₃)(OH)₂–OSn(OH)₂CH₃ with each etchant"], "structures_ang": {"the separate cluster": ["C 0.478 3.279 -1.339", "Sn 0.606 1.478 -0.224", "O 2.333 0.437 -0.178", "O 0.247 1.536 1.766", "O -0.559 -0.029 -0.794", "Sn -0.592 -1.748 0.231", "C -1.932 -3.265 -0.394", "O 1.352 -2.274 0.199", "O -0.909 -1.100 2.112", "H 0.717 3.039 -2.384", "H 1.204 3.986 -0.918", "H -0.548 3.657 -1.242", "H 3.039 0.895 0.306", "H -0.329 2.275 2.018", "H -1.854 -4.095 0.322", "H -2.945 -2.843 -0.394", "H -1.639 -3.589 -1.401", "H 1.882 -1.450 0.131", "H -0.551 -0.188 2.183"], "the reactants' complex": ["C -1.450 1.002 -2.790", "Sn -1.346 1.917 -0.870", "O -2.481 1.318 0.717", "O 0.183 3.124 -0.263", "O -0.004 0.349 -0.112", "Sn 1.032 -0.243 1.611", "C 1.868 -0.343 3.576", "O 1.565 1.995 1.584", "O 2.669 -0.711 0.469", "O 0.836 -1.487 -1.943", "C 0.515 -2.681 -1.933", "C 0.527 -3.530 -3.173", "O 0.140 -3.315 -0.851", "O 0.188 -2.144 1.356", "O -0.975 0.367 2.564", "O -2.582 3.540 -1.239", "H -1.824 -0.022 -2.665", "H -2.130 1.592 -3.419", "H -0.440 0.983 -3.220", "H -2.668 4.122 -0.468", "H -0.091 4.052 -0.205", "H 1.550 -1.286 4.041", "H 2.963 -0.314 3.487", "H 1.511 0.512 4.166", "H 1.431 2.432 2.440", "H -1.623 0.784 1.899", "H 2.398 -0.976 -0.426", "H 0.828 -2.940 -4.047", "H 1.221 -4.373 -3.032", "H -0.476 -3.955 -3.334", "H -0.701 -2.197 1.739", "H -3.176 1.964 0.921", "H -0.878 0.996 3.296", "H 0.164 -2.743 0.040", "H 0.224 -0.309 -0.813", "H 1.031 2.522 0.897"], "saddle 1": ["C 1.566 0.715 3.397", "Sn -0.150 0.560 2.151", "O -2.007 -0.160 2.480", "O -1.002 2.453 2.266", "O 0.024 0.580 0.147", "Sn -1.510 0.599 -1.160", "C -1.484 1.650 -3.007", "O -3.180 0.183 -0.127", "O -1.271 -1.374 -1.746", "O 2.198 -0.472 -0.609", "C 2.285 -0.771 -1.888", "C 3.606 -1.369 -2.285", "O 1.362 -0.580 -2.681", "O -1.775 2.844 -0.200", "O -1.132 -3.035 0.286", "O 0.373 -1.749 2.014", "H 1.725 1.775 3.630", "H 2.419 0.298 2.845", "H 1.377 0.135 4.310", "H -2.005 -1.122 2.608", "H -0.352 3.115 2.548", "H -1.418 0.916 -3.820", "H -0.610 2.313 -3.004", "H -2.409 2.238 -3.080", "H -2.933 0.049 0.815", "H -0.417 -1.414 -2.214", "H 1.281 -0.053 -0.355", "H 3.636 -1.561 -3.363", "H 3.756 -2.310 -1.732", "H 4.422 -0.687 -1.999", "H -1.526 2.793 0.777", "H -2.698 3.140 -0.227", "H -1.212 -2.410 -0.501", "H -2.034 -3.138 0.625", "H -0.196 -2.256 1.354", "H 1.293 -1.896 1.741"], "intermediate 1": ["C -1.587 0.027 -3.267", "Sn -0.583 1.438 -2.032", "O -1.440 2.354 -0.426", "O 1.459 1.604 -1.966", "O -0.152 -0.123 -0.533", "Sn 0.831 -0.332 1.273", "C 1.643 -0.177 3.240", "O 2.177 1.289 0.474", "O 1.973 -1.761 0.330", "O -0.733 -1.714 1.858", "C -1.675 -2.273 1.169", "C -2.538 -3.245 1.933", "O -1.880 -2.042 -0.040", "O 2.718 -0.914 -2.183", "O -0.643 1.361 1.814", "O -0.756 3.125 -3.212", "H -0.883 -0.784 -3.498", "H -2.447 -0.367 -2.709", "H -1.915 0.532 -4.184", "H -0.335 3.899 -2.809", "H 1.779 2.359 -2.484", "H 0.845 -0.391 3.962", "H 2.456 -0.910 3.335", "H 2.028 0.842 3.380", "H 2.124 2.120 0.974", "H -0.971 1.841 0.981", "H 2.708 -2.047 0.895", "H -3.314 -3.677 1.290", "H -1.906 -4.046 2.348", "H -3.005 -2.724 2.784", "H 2.309 -0.024 -2.204", "H -1.613 3.295 -0.586", "H -0.270 2.036 2.403", "H 2.483 -1.253 -1.285", "H -0.856 -0.831 -0.526", "H 1.969 1.515 -0.497"], "held point 1": ["C 3.202 -1.504 -3.082", "Sn 2.135 -0.392 -1.615", "O 0.272 -1.755 -2.019", "O 0.855 1.100 -2.117", "O 1.811 -1.122 0.245", "Sn -1.491 0.333 0.788", "C -0.978 -1.090 2.269", "O -0.385 1.864 0.168", "O -1.891 -0.645 -0.943", "O -3.419 1.182 0.940", "C -3.322 1.949 1.991", "C -4.543 2.711 2.402", "O -2.231 2.009 2.589", "O 2.151 2.165 1.338", "O 0.881 -3.631 -0.064", "O 3.446 0.974 -0.794", "H 4.221 -1.104 -3.153", "H 3.216 -2.554 -2.761", "H 2.673 -1.403 -4.039", "H 0.393 -2.584 -1.497", "H 0.150 0.788 -2.707", "H -0.712 -2.022 1.756", "H -0.129 -0.690 2.837", "H -1.858 -1.223 2.913", "H 0.034 1.630 -0.704", "H 1.329 -2.800 0.236", "H -2.305 -0.067 -1.604", "H -4.348 3.306 3.302", "H -4.852 3.367 1.574", "H -5.366 2.002 2.585", "H 2.669 1.776 0.592", "H -0.560 -1.339 -1.642", "H 1.598 -4.250 -0.265", "H 1.221 2.084 1.029", "H 2.368 -0.676 0.902", "H 3.767 1.611 -1.452"], "the products' complex": ["C -1.391 0.357 -4.150", "Sn -0.022 0.464 -2.523", "O -1.865 -0.424 -1.200", "O -0.143 1.910 -1.106", "O 0.983 -1.131 -1.835", "Sn 0.705 -0.538 1.895", "C 0.717 -0.888 3.987", "O 1.436 1.074 0.986", "O 0.296 -2.072 0.635", "O -1.323 0.014 1.412", "C -1.839 1.063 2.003", "C -3.189 1.489 1.487", "O -1.244 1.668 2.900", "O 3.482 -1.012 -0.880", "O 2.921 -1.183 1.699", "O 1.740 1.199 -3.262", "H -0.865 0.647 -5.068", "H -1.760 -0.675 -4.219", "H -2.221 1.046 -3.941", "H -2.008 -1.372 -1.349", "H -1.042 1.996 -0.751", "H 1.270 -1.818 4.173", "H 1.212 -0.036 4.471", "H -0.324 -0.974 4.322", "H 0.829 1.395 0.274", "H 3.195 -1.141 0.729", "H 0.961 -2.773 0.723", "H -3.648 2.228 2.156", "H -3.051 1.941 0.491", "H -3.848 0.618 1.364", "H 2.574 -0.995 -1.299", "H -1.714 -0.322 -0.225", "H 3.116 -2.084 2.003", "H 3.867 -0.144 -1.075", "H 0.602 -1.496 -0.998", "H 1.589 1.970 -3.829"], "intermediate 2": ["C 0.153 3.176 -2.234", "Sn -0.406 1.355 -1.293", "O -0.073 -0.429 -2.149", "O -1.629 1.307 0.301", "O 1.219 1.028 0.032", "Sn 2.182 -0.751 0.894", "C 3.899 0.383 1.478", "O 2.524 -2.618 1.704", "O 2.219 -1.378 -1.050", "O 0.844 -0.174 2.839", "C -0.112 -0.810 2.323", "C -1.433 -0.974 3.007", "O 0.081 -1.360 1.179", "O -1.687 -2.181 -0.858", "O -3.852 -0.682 -1.484", "O -2.382 1.269 -2.491", "H 0.238 2.988 -3.313", "H 1.116 3.500 -1.819", "H -0.630 3.919 -2.033", "H 0.790 -0.807 -1.829", "H -2.552 1.473 0.054", "H 3.560 1.304 1.970", "H 4.501 -0.224 2.168", "H 4.475 0.623 0.574", "H 3.454 -2.693 1.968", "H -2.986 0.534 -2.157", "H 2.324 -2.341 -1.094", "H -2.244 -1.048 2.272", "H -1.612 -0.149 3.708", "H -1.399 -1.918 3.578", "H -1.269 -2.027 0.013", "H -1.123 -1.611 -1.444", "H -3.128 -1.272 -1.140", "H -4.326 -0.370 -0.699", "H 1.521 1.842 0.467", "H -2.261 1.114 -3.443"], "intermediate 3": ["C 0.435 -2.464 -3.214", "Sn -0.531 -1.489 -1.593", "O -1.557 -2.476 -0.151", "O 1.268 -2.244 -0.240", "O 0.081 0.336 -1.047", "Sn -0.864 1.734 0.015", "C -0.547 3.794 -0.385", "O -2.166 0.868 1.260", "O -2.625 1.595 -1.431", "O -0.085 0.186 2.955", "C 0.850 0.899 2.527", "C 2.204 0.872 3.192", "O 0.745 1.666 1.497", "O 2.717 0.067 -0.574", "O -0.073 -2.492 2.117", "O -2.277 -0.710 -2.442", "H 1.463 -2.082 -3.275", "H -0.122 -2.245 -4.134", "H 0.439 -3.542 -3.006", "H -2.496 -2.229 -0.177", "H 0.966 -2.330 0.702", "H -1.156 4.086 -1.249", "H 0.523 3.928 -0.594", "H -0.837 4.360 0.510", "H -1.620 0.526 2.003", "H -2.585 2.257 -2.140", "H -2.589 0.673 -1.889", "H 2.133 0.487 4.217", "H 2.851 0.197 2.607", "H 2.666 1.869 3.182", "H 1.775 0.333 -0.749", "H 1.957 -1.535 -0.245", "H -0.786 -2.487 1.432", "H -0.083 -1.587 2.492", "H 2.948 0.511 0.256", "H -3.022 -1.332 -2.430"], "saddle 2": ["C 0.114 -3.172 -2.354", "Sn 0.671 -1.206 -1.769", "O 0.755 0.510 -2.824", "O 2.714 -1.151 -1.750", "O 0.524 -0.700 0.226", "Sn -1.006 -0.592 1.778", "C 0.187 -1.476 3.302", "O -1.975 -1.920 0.544", "O -2.734 -0.092 2.760", "O -1.829 1.294 0.122", "C -1.055 2.016 0.791", "C -0.881 3.480 0.513", "O -0.407 1.501 1.779", "O 2.579 0.894 0.864", "O -1.631 -0.734 -1.745", "O 2.071 2.394 -1.358", "H 1.016 -3.797 -2.361", "H -0.619 -3.541 -1.626", "H -0.331 -3.113 -3.355", "H -0.122 0.812 -3.106", "H -2.883 -2.051 0.861", "H 0.409 -2.513 3.016", "H -0.369 -1.450 4.249", "H 1.119 -0.900 3.387", "H -1.936 -1.284 -0.957", "H 1.324 -0.164 0.503", "H 3.079 -1.957 -1.353", "H 0.140 3.803 0.756", "H -1.123 3.705 -0.533", "H -1.578 4.034 1.162", "H 2.454 1.490 0.080", "H -3.351 0.380 2.180", "H 3.427 0.453 0.707", "H -1.759 0.178 -1.413", "H 1.554 1.755 -1.914", "H 1.454 3.116 -1.162"], "saddle 3": ["C 1.079 0.124 3.896", "Sn -0.043 -0.276 2.134", "O -1.988 -0.819 2.038", "O -1.091 1.780 2.348", "O 0.626 0.494 0.371", "Sn -0.413 1.190 -1.244", "C 0.399 2.775 -2.400", "O -1.816 2.186 -0.083", "O -1.643 -0.285 -1.840", "O 2.441 -0.711 -0.670", "C 2.128 -0.771 -1.916", "C 3.004 -1.600 -2.808", "O 1.116 -0.194 -2.386", "O 0.456 -2.208 1.589", "O -3.657 0.070 0.111", "O -0.661 -2.751 -0.885", "H 1.476 1.145 3.826", "H 1.890 -0.612 3.960", "H 0.403 0.032 4.757", "H -2.036 -1.783 1.933", "H -0.478 2.472 2.643", "H -0.119 3.703 -2.126", "H 0.247 2.537 -3.461", "H 1.471 2.838 -2.172", "H -2.650 1.673 -0.048", "H -2.476 -0.239 -1.324", "H 1.602 -0.137 -0.096", "H 2.649 -2.643 -2.747", "H 4.047 -1.575 -2.465", "H 2.926 -1.266 -3.851", "H -4.575 -0.166 0.307", "H 1.417 -2.332 1.564", "H -1.403 2.056 1.413", "H -3.108 -0.273 0.866", "H -0.242 -2.550 -0.014", "H -0.979 -1.883 -1.220"]}, "notes_on_the_results": {"doubts": ["For saddle 1: the surface is so flat that the vibrations don't confirm it as a saddle.", "The highest point of the climb is held point 1, and no saddle, so the barrier is only a rough one."]}, "run_times": ["search by a learned potential (OrbMol-v2) plus a model of solvation (36 atoms): 1,084 s on 32 vCPUs (AMD EPYC).", "convergence of saddles, with the descents to their ends, by B3LYP-D4 in C-PCM water, in PySCF, 10 runs (36 atoms): 1,113 to 2,291 s each on 16 vCPUs (AMD EPYC, Intel Xeon).", "relaxation of the lowest candidates by B3LYP-D4 in C-PCM water, in PySCF, 9 runs (36 atoms): 259 to 1,706 s each on 16 vCPUs (AMD EPYC).", "search by a learned potential (OrbMol-v2) plus a model of solvation, 9 runs (11 to 36 atoms): 76 to 3,495 s each on 16 vCPUs (AMD EPYC, Intel Xeon).", "vibrations by B3LYP-D4 in C-PCM water, in PySCF, 12 runs (36 atoms): 1,621 to 2,475 s each on 32 vCPUs (AMD EPYC, Intel Xeon).", "def2-TZVPD single points in PySCF, in four functionals in SMD water, and in ωB97M-V also in C-PCM and a vacuum, 19 runs (36 atoms): 1,088 to 3,028 s each on 8 vCPUs (AMD EPYC, Intel Xeon).", "relaxation of the lowest candidates by B3LYP-D4 in C-PCM water, in PySCF (19 atoms): 281 s on 8 vCPUs (AMD EPYC).", "vibrations by B3LYP-D4 in C-PCM water, in PySCF, 3 runs (16 to 19 atoms): 131 to 412 s each on 16 vCPUs (AMD EPYC, Intel Xeon).", "relaxation of the lowest candidates by B3LYP-D4 in C-PCM water, in PySCF, 4 runs (8 to 17 atoms): 30 to 272 s each on 4 vCPUs (AMD EPYC, Intel Xeon).", "search by a learned potential (OrbMol-v2) plus a model of solvation (8 atoms): 22 s on 4 vCPUs (AMD EPYC).", "vibrations by B3LYP-D4 in C-PCM water, in PySCF, 2 runs (8 to 11 atoms): 50 to 174 s each on 4 vCPUs (AMD EPYC, Intel Xeon).", "ωB97M-V/def2-QZVPPD single point in SMD water, in PySCF, 9 runs (36 atoms): 447 to 571 s each on 32 vCPUs (AMD EPYC, Intel Xeon).", "def2-TZVPD single points in PySCF, in four functionals in SMD water, and in ωB97M-V also in C-PCM and a vacuum, 5 runs (8 to 19 atoms): 44 to 623 s each on 4 vCPUs (AMD EPYC, Intel Xeon).", "ωB97M-V/def2-QZVPPD single point in SMD water, in PySCF (19 atoms): 233 s on 8 vCPUs (AMD EPYC).", "ωB97M-V/def2-QZVPPD single point in SMD water, in PySCF (17 atoms): 196 s on 4 vCPUs (Intel Xeon)."]}